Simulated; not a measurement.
{"formula": "La4Cu6MnS10", "space_group": "P-1", "property": "effective masses", "method": {"name": "r²SCAN without spin–orbit coupling or phonons, as the bare bands' conductivity masses, averaged over each edge's carriers at 300 K", "program": "The DFT code and BoltzTraP2 26.3.1", "known_error": "We have no test on magnets or on bands as narrow as its electrons', whose masses depend strongly on the functional, and whose real carriers often hop as small polarons."}, "notes": ["A carrier's mass is the harmonic mean over directions.", "The distance to the next band is the least at one k-point, among the states within 0.1 eV of the edge.", "The moments are held in their order, which a real crystal may have lost at 300 K. Another order, even of nearly the same energy, can halve or double a heavy mass.", "The remaining notes are on the crystal's structure and ground state.", "r²SCAN can choose the wrong magnetic order, or give one to a crystal that really has none."], "caution": "The crystal's structure or ground state is in some doubt; see the notes after the results.", "structure": {"cell": {"a": 6.604, "b": 7.301, "c": 8.822, "alpha": 83.56, "beta": 74.3, "gamma": 89.86}, "sites": [["La", "2i", 0.2234, 0.426, 0.6722], ["La", "2i", 0.4421, 0.0899, 0.2523], ["Cu", "2i", 0.057, 0.8391, 0.5492], ["Cu", "2i", 0.1671, 0.4041, 0.0734], ["Cu", "2i", 0.2764, 0.7039, 0.1543], ["Mn", "1a", 0, 0, 0], ["S", "2i", 0.0293, 0.9142, 0.283], ["S", "2i", 0.1802, 0.4069, 0.3315], ["S", "2i", 0.1804, 0.6924, 0.9187], ["S", "2i", 0.372, 0.2056, 0.9258], ["S", "2i", 0.41, 0.7707, 0.4997]], "relaxed_in": "r²SCAN", "starting_structure": "a measured one from the Crystallography Open Database"}, "values": {"electron_mass_mₑ": 5.8, "electron_masses_by_direction_mₑ": {"at 23° from the normal to the bc plane": 3.5, "at 8° from b": 6.9, "at 10° from [101]": 11}, "electron_density_of_states_mass_mₑ": 7.0, "effective_density_of_conduction_states_at_300_K_per_cm3": 4.6e+20, "distance_to_the_next_conduction_band_of_its_spin_eV": 0.01, "hole_mass_mₑ": 1.7, "hole_masses_by_direction_mₑ": {"at 10° from [111]": 1.1, "at 24° from [1−10]": 2.1, "at 15° from [11−1]": 3.0}, "hole_density_of_states_mass_mₑ": 1.7, "effective_density_of_valence_states_at_300_K_per_cm3": 5.7e+19, "distance_to_the_next_valence_band_of_its_spin_eV": 0.0}, "ground_state": {"method": "r²SCAN", "program": "dft", "energy_above_hull_meV_per_atom": 6, "magnetic_order": "antiferromagnetic"}, "notes_on_the_results": {"notes": ["The magnetic cell is twice as large as the crystal's primitive cell. That folds the bands, so the next band can be the same one, brought from another wavevector.", "The remaining notes are on the crystal's structure and ground state.", "Without a U, the gap in r²SCAN of a compound with moments on an open d shell can be several times too narrow."]}, "run_times": {"this_property": ["r²SCAN single point with band energies, 9 runs (42 atoms, 48 k-points, spin-polarised): from 1.9 min (bands at 50 k-points) to 5.5 min (bands at 133 k-points) on 16 vCPUs (AMD EPYC), summing to 38 min.", "BoltzTraP2, band interpolation and Boltzmann transport (42 atoms, 30 bands, 574 irreducible k-points): 10 s on 4 vCPUs (AMD EPYC).", "Together these used 10 vCPU-hours."]}}